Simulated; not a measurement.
{"formula": "Sb4O7", "space_group": "P-1", "property": "spin–orbit splittings at the band edges", "method": {"name": "r²SCAN with spin–orbit coupling", "program": "dft", "known_error": "In our tests on 11 semiconductors with no atom heavier than tellurium, r²SCAN's split-off energies were typically 5% under the measured ones (in Carrier and Wei, arXiv:cond-mat/0403409), while its gaps are usually too narrow, and its spin splittings have had only one test against measurement (Sakano et al., arXiv:1205.3005)."}, "notes": ["The bands, and so the gap, were made self-consistent with spin–orbit coupling, with no atom moved.", "The crystal has an inversion, which with time reversal keeps every level twofold, so no band's spins are split.", "Coordinates of k are in the reciprocal axes of the conventional cell.", "The remaining notes are on the crystal's structure and ground state.", "The gap in r²SCAN is typically 20 to 30% too narrow, by our tests."], "caution": "The crystal's structure or ground state is in some doubt; see the notes after the results.", "structure": {"cell": {"a": 6.633, "b": 7.424, "c": 7.396, "alpha": 68.09, "beta": 85.11, "gamma": 75.57}, "sites": [["Sb", "1a", 0, 0, 0], ["Sb", "1b", 0, 0, 0.5], ["Sb", "2i", 0.2444, 0.5354, 0.399], ["Sb", "2i", 0.2859, 0.5561, 0.8592], ["Sb", "2i", 0.4546, 0.0291, 0.2385], ["O", "2i", 0.0992, 0.712, 0.1505], ["O", "2i", 0.1133, 0.9416, 0.764], ["O", "2i", 0.2098, 0.7478, 0.5179], ["O", "2i", 0.2075, 0.1485, 0.3697], ["O", "2i", 0.2809, 0.0475, 0.0238], ["O", "2i", 0.4812, 0.3236, 0.1151], ["O", "2i", 0.4814, 0.4138, 0.7051]], "relaxed_in": "r²SCAN", "starting_structure": "a guess, made by putting other elements into another crystal's structure, and relaxing or resizing it with learned potentials"}, "values": {"r²SCAN_gap_without_the_coupling_eV": 3.04, "r²SCAN_gap_with_the_coupling_eV": 3.02, "valence_top_at": "zone-boundary point k = (0.5, 0, −0.5)", "conduction_bottom_at": "near k = (0.17, 0.48, 0.02)", "valence_spin_splitting_meV": 0, "valence_spin_splitting_coefficient_α_eV_Å": 0, "conduction_spin_splitting_meV": 0, "conduction_spin_splitting_coefficient_α_eV_Å": 0}, "ground_state": {"method": "r²SCAN", "program": "dft", "energy_above_hull_meV_per_atom": 44, "magnetic_order": "none"}, "notes_on_the_results": {"notes": ["Without the coupling, neither edge is a threefold level that lies clear of the other bands, so no split-off energy is given.", "The remaining notes are on the crystal's structure and ground state.", "Learned potentials relaxed some other structures of this formula and put them higher, and DFT didn't calculate them, so one may still be lower."]}, "run_times": {"this_property": ["r²SCAN+SOC single point with band energies (22 atoms, 36 k-points, with a search for the band edges over many further k-points): 30 s on 16 vCPUs (AMD EPYC)."]}}